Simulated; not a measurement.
{"formula": "Ga0.867Ru0.133Sb", "space_group": "F-43m", "property": "random alloy", "of": {"alloy": "Ga1-xRuxSb", "x": 0.133}, "method": {"name": "r²SCAN+rVV10 on a special quasirandom cell of 60 atoms, at 0 K and without the entropy of mixing; the gap is HSE06's without spin–orbit coupling, from that cell's highest filled level to its lowest empty one", "program": "The DFT code, and icet 4.0 for the arrangement", "known_error": "In our tests on 13 compounds of Ru, Rh or Os without moments, to which it gave under 2.3 eV, HSE06's gap was always wider than the measured one, by 0.35 eV on average."}, "notes": ["The gap is that of one small arrangement, whose outermost levels may lie on a few atoms, so it can differ in a larger cell.", "Ga and Ru differ by an odd number of valence electrons. The cell has no spin and no defect to compensate that, where a real alloy may trap or compensate its carriers.", "Spin–orbit coupling is left out, which may narrow the gap.", "The cell holds only 4 Ru atoms, so it is a rough stand-in for a random alloy.", "The distances are means over each shared site's 4 nearest atoms."], "caution": "Some of these results are doubtful; see the notes after them.", "values": {"band_gap_eV": 0.36, "mixing_energy_meV_per_atom": 33.0, "interaction_parameter_eV_per_shared_site": 0.57, "formation_energy_eV_per_atom": -0.078, "density_g_per_cm3": 5.8, "volume_Å3_per_atom": 28.01, "volume_above_vegards_law_percent": 0.3, "mean_nearest_neighbour_distances_Å": {"Ga–Sb": 2.65, "Ru–Sb": 2.53}}, "structure": {"cell": {"a": 6.074}, "sites": [[{"Ga": 0.867, "Ru": 0.133}, "4a", 0, 0, 0], ["Sb", "4c", 0.25, 0.25, 0.25]], "relaxed_in": "r²SCAN+rVV10", "starting_structure": "one between the relaxed GaSb and RuSb, both begun in the structure of GaSb, which is a calculated one from the Materials Project"}, "ground_state": {"method": "r²SCAN+rVV10", "program": "dft", "energy_above_hull_meV_per_atom": 155}, "notes_on_the_results": {"notes": ["By a learned potential, RuSb would distort in this structure and gain 398 meV per atom. Its energy and volume leave that out, while the alloy's cell was free to distort, so the mixing energy may be too low, and the departure from Vegard's law may be the distortion's.", "Among measured and predicted phases the hull is of GaSb (F-43m), RuSb2 (Pnnm) and RuGa2 (Fddd), and lies 122 meV per atom below the end members in this structure, from which the mixing energy is taken.", "Neither end member was found to have moments, and the cell was calculated without spin. Another cell, which was started with parallel spins on Ru, gave a mixing energy of 33.4 meV per atom, at x = 0.133.", "The structure is the supercell's average, in GaSb's symmetry, and the atoms lie up to 0.22 Å from its sites. A learned potential took the relaxation's first steps, and DFT finished it.", "The formation energy is relative to α-Ga, hcp Ru and rhombohedral Sb."]}, "run_times": {"this_property": ["r²SCAN+rVV10 single point, 3 runs (2 atoms): from 3 s (6×6×6 k-mesh, spin-polarised) to 5 s (9×9×9 k-mesh) on 4 vCPUs, summing to 11 s.", "r²SCAN+rVV10 relaxation (2 atoms, 7×7×7 k-mesh, 4 steps): 5 s on 4 vCPUs (Intel Xeon 6975P-C).", "r²SCAN+rVV10 single point with band energies, 2 runs (2 atoms, 7×7×7 k-mesh): 3 s (bands at 9 k-points) and 4 s (bands at 83 k-points) on 4 vCPUs.", "r²SCAN+rVV10+SOC single point with band energies, 2 runs (2 atoms, 6×6×6 k-mesh): 4 s (with a search for the band edges over many further k-points) and 5 s (bands at 8 k-points) on 4 vCPUs.", "The learned potential PET-MAD, first guess at the structure, which DFT may not use (2 atoms): 12 s on 4 vCPUs (AMD EPYC).", "r²SCAN+rVV10 single point, 10 runs: from 3 s (2 atoms, 6×6×6 k-mesh, spin-polarised) to 22 s (2 atoms, 1,920 k-points) on 4 vCPUs (AMD EPYC), summing to 67 s.", "r²SCAN+rVV10 single point, 2 runs (60 atoms, 4×4×4 k-mesh): 1.9 min and 5.0 min (spin-polarised) on 16 vCPUs (AMD EPYC).", "r²SCAN+rVV10 relaxation, 5 runs (2 atoms): from 4 s (9×9×9 k-mesh, 2 steps) to 8 s (8×8×8 k-mesh, spin-polarised, 6 steps) on 4 vCPUs (AMD EPYC), summing to 33 s.", "r²SCAN+rVV10 relaxation, 2 runs (60 atoms, 3×3×3 k-mesh): 3.6 min (5 steps) and 4.5 min (spin-polarised, 6 steps) on 16 vCPUs.", "r²SCAN+rVV10 single point with band energies (2 atoms, 1,024 k-points, bands at 145 k-points): 4 s on 4 vCPUs (AMD EPYC).", "r²SCAN+rVV10 single point with band energies, 3 runs (60 atoms, 18 k-points): from 6.4 min (bands at 81 k-points) to 8.8 min (bands at 104 k-points) on 16 vCPUs (Intel Xeon), summing to 22 min.", "The learned potential PET-OMat, relaxations of the shaken end members, with the choice of their supercell (60 atoms): 87 s on 4 vCPUs (Intel Xeon).", "icet and the learned potential PET-OMat, search for a special quasirandom structure, and its relaxation to start DFT from (60 atoms): 32 s on 4 vCPUs (AMD EPYC).", "r²SCAN+rVV10 relaxation, unconverged (60 atoms, 3×3×3 k-mesh, 6 steps): 8.4 min on 16 vCPUs (Intel Xeon).", "HSE06 single point with band energies (60 atoms, 8 k-points, bands at 3 k-points): 4.6 min on 32 vCPUs (AMD EPYC).", "Together these used 15 vCPU-hours.", "Of these, the runs added for a random alloy's supercell (methods run: r²SCAN+rVV10, a learned potential, HSE06) used 15 vCPU-hours.", "A calculation may also rest on runs that weren't added for it.", "Its runs, timed or not, include those on its pure end members."]}}